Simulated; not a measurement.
{"formula": "Gd2VZnAs2O2", "space_group": "P-4m2", "property": "Bader charges", "method": {"name": "r²SCAN, with Bader's analysis of the density", "program": "our DFT code", "known_error": "In our tests on over 100 crystals, our DFT code's and VASP's mean charges of an element differed by 0.01 e in the median, and by about 0.3 e at most, in perchlorates, where our DFT code's match a calculation with all the electrons."}, "notes": ["A Bader charge is not an oxidation state: in a salt it's usually smaller, and in an alloy it also counts how the atoms share the space.", "Our own script averages the atoms' charges, and gives any maximum of the density on a bond between two like atoms of a non-metal or metalloid to those atoms.", "Electrons between the atoms, as in an electride, count as an atom's unless the density has a maximum there.", "The remaining notes are on the crystal's structure and ground state.", "r²SCAN can give a metal moments that are too large, or that the real one lacks, and can choose the wrong order."], "caution": "The crystal's structure or ground state is in some doubt; see the notes after the results.", "structure": {"cell": {"a": 3.977, "c": 8.901}, "sites": [["Gd", "2g", 0, 0.5, 0.3744], ["V", "1a", 0, 0, 0], ["Zn", "1b", 0.5, 0.5, 0], ["As", "2g", 0, 0.5, 0.8224], ["O", "1c", 0.5, 0.5, 0.5], ["O", "1d", 0, 0, 0.5]], "relaxed_in": "r²SCAN", "starting_structure": "a calculated one from the Open Quantum Materials Database"}, "values": {"mean_charges_e": {"Gd": 2.03, "V": 1.0, "Zn": 0.34, "As": -1.34, "O": -1.37}, "mean_basin_volumes_Å3": {"Gd": 15.9, "V": 12.6, "Zn": 14.4, "As": 28.2, "O": 12.8}}, "ground_state": {"method": "r²SCAN", "program": "our DFT code", "energy_above_hull_meV_per_atom": 56, "magnetic_order": "ferrimagnetic", "kind_of_order_is_decided_in_this_method": false}, "notes_on_the_results": {"notes": ["The remaining notes are on the crystal's structure and ground state.", "The magnetic order is undecided, since the lowest states are too close to rank with confidence.", "In its magnetic order, a distortion shifts atoms by up to 0.03 Å, which is averaged out in the structure that is given."]}, "run_times": {"this_property": ["Our DFT code, r²SCAN single point with Bader charges (8 atoms, 800 k-points, spin-polarised): 1.8 min on 16 vCPUs (Intel Xeon)."]}}